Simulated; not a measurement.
{"formula": "C16H16FN3O4", "space_group": "P-1", "property": "Bader charges", "method": {"name": "r²SCAN+rVV10, with Bader's analysis of the density", "program": "our DFT code", "known_error": "In our tests on over 100 crystals, our DFT code's and VASP's mean charges of an element differed by 0.01 e in the median, and by about 0.3 e at most, in perchlorates, where our DFT code's match a calculation with all the electrons."}, "notes": ["Sites are numbered by element in the order of the structure's list, and are given only where an element's atoms differ by 0.05 e or more.", "A Bader charge is not an oxidation state: in a salt it's usually smaller, and in an alloy it also counts how the atoms share the space.", "Our own script averages the atoms' charges, and gives any maximum of the density on a bond between two like atoms of a non-metal or metalloid to those atoms.", "The remaining notes are on the crystal's structure and ground state.", "In a crystal of molecules, the gap in r²SCAN+rVV10 was typically 35 to 45% narrower than by G₀W₀ in our tests."], "values": {"mean_charges_e": {"C": 0.4, "H": 0.18, "O": -1.18, "N": -1.3, "F": -0.69}, "charges_of_unlike_sites_e": {"C1": 0.51, "C2": 0.51, "C3": 1.19, "C4": 1.21, "C5": 0.02, "C6": 0.5, "C7": 0.03, "C8": -0.01, "C9": 0.51, "C10": 0.0, "C11": 0.41, "C12": 0.01, "C13": -0.03, "C14": 0.61, "C15": 0.56, "C16": 0.44, "H1": 0.06, "H2": 0.01, "H3": 0.11, "H4": 0.01, "H5": 0.03, "H6": 0.62, "H7": 0.09, "H8": 0.11, "H9": 0.07, "H10": 0.43, "H11": 0.05, "H12": 0.62, "H13": 0.04, "H14": 0.05, "H15": 0.06, "H16": 0.48, "O1": -1.18, "O2": -1.19, "O3": -1.21, "O4": -1.15, "N1": -1.33, "N2": -1.33, "N3": -1.23}, "mean_basin_volumes_Å3": {"C": 9.1, "H": 5.5, "O": 15.5, "N": 15.3, "F": 15.6}}, "structure": {"cell": {"a": 8.411, "b": 8.729, "c": 11.036, "alpha": 72.94, "beta": 69.66, "gamma": 75.59}, "sites": [["C", "2i", -0.0058, 0.2952, 0.4881], ["C", "2i", 0.0465, 0.144, 0.561], ["C", "2i", 0.0915, 0.7513, 0.0851], ["C", "2i", 0.1111, 0.8996, 0.2147], ["C", "2i", 0.1079, 0.3808, 0.3828], ["C", "2i", 0.1524, 0.596, 0.8017], ["C", "2i", 0.2101, 0.0004, 0.1033], ["C", "2i", 0.2178, 0.0742, 0.5248], ["C", "2i", 0.2348, 0.9666, 0.9796], ["C", "2i", 0.277, 0.1293, 0.1094], ["C", "2i", 0.2818, 0.3126, 0.3476], ["C", "2i", 0.3216, 0.0672, 0.8627], ["C", "2i", 0.3352, 0.1579, 0.4186], ["C", "2i", 0.3671, 0.2246, -0.0053], ["C", "2i", 0.3864, 0.194, 0.8692], ["C", "2i", 0.4717, 0.2845, 0.6362], ["H", "2i", 0.0456, 0.6482, 0.0798], ["H", "2i", 0.0143, 0.6438, 0.8274], ["H", "2i", 0.0623, 0.5014, 0.3314], ["H", "2i", 0.182, 0.5103, 0.8892], ["H", "2i", 0.1844, 0.5306, 0.7239], ["H", "2i", 0.2212, 0.7773, 0.8284], ["H", "2i", 0.2585, 0.1519, 0.2051], ["H", "2i", 0.2556, 0.9539, 0.5814], ["H", "2i", 0.3348, 0.0434, 0.7686], ["H", "2i", 0.3673, 0.5164, 0.2183], ["H", "2i", 0.3409, 0.2914, 0.6343], ["H", "2i", 0.4203, 0.3586, 0.0836], ["H", "2i", 0.47, 0.1046, 0.3905], ["H", "2i", 0.4491, 0.829, 0.3873], ["H", "2i", 0.471, 0.6141, 0.4352], ["H", "2i", 0.5228, 0.3608, 0.2416], ["O", "2i", 0.0724, 0.9378, 0.3328], ["O", "2i", 0.251, 0.7237, 0.7531], ["O", "2i", 0.4377, 0.3481, 0.9912], ["O", "2i", 0.4703, 0.2972, 0.7628], ["N", "2i", 0.0548, 0.776, 0.2075], ["N", "2i", 0.1738, 0.8395, 0.9726], ["N", "2i", 0.3986, 0.3936, 0.2369], ["F", "2i", 0.1732, 0.6392, 0.4764]], "relaxed_in": "r²SCAN+rVV10", "starting_structure": "a measured one from the Crystallography Open Database"}, "ground_state": {"method": "r²SCAN+rVV10", "program": "our DFT code", "energy_above_hull_meV_per_atom": 256, "magnetic_order": "none"}, "notes_on_the_results": {"notes": ["The remaining notes are on the crystal's structure and ground state.", "Its volume ends 9% smaller than in the measured structure from which it began. The calculation leaves out thermal and zero-point expansion."]}, "run_times": {"this_property": ["Our DFT code, r²SCAN+rVV10 single point with Bader charges (80 atoms, 60 k-points): 58 s on 16 vCPUs (Intel Xeon)."]}}